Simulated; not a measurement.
{"formula": "HfZr3O8", "space_group": "I-42m", "property": "vacancy", "of": {"defect": "Hf vacancy", "ends_as": "O on Hf's site beside a vacancy of O", "charge": 0}, "method": {"name": "r²SCAN supercell, relaxed in a fixed cell", "program": "dft", "known_error": "In 25 pure metals the vacancy's energy was 0.3 eV from the measured one on average and up to 1.1 eV off, and five vacancies other than O's in compounds with a gap were 0.2 to 1.1 eV too low; no alloy or metallic compound was checked, and of magnetic compounds only two oxides, whose O vacancies were 0.3 and 0.9 eV too high."}, "notes": ["Those differ slightly, which adds to the error of any difference between the runs, and can by itself fail a check.", "It is in a supercell of 96 atoms that repeats every 10.2 Å.", "In the compound the chemical potential of Hf is at most its element's, and wherever it is lower, the vacancy costs less by as much.", "Only the neutral defect was calculated, though in a crystal with a gap a charged one may cost less.", "The values leave out spin–orbit coupling.", "The remaining notes are on the crystal's structure and ground state.", "The gap in r²SCAN is typically 20 to 30% too narrow, by our tests."], "caution": "Some of these results are doubtful; see the notes after them.", "values": {"formation_energy_with_its_atom_put_in_its_element_eV": 14.99, "the_same_with_no_atom_moved_eV": 18.39, "element_as": "hcp Hf (space group P6_3/mmc)", "change_of_net_moment_muB": 2.0}, "structure": {"cell": {"a": 5.084, "c": 10.444}, "sites": [["Hf", "2a", 0, 0, 0], ["Zr", "2b", 0, 0, 0.5], ["Zr", "4d", 0, 0.5, 0.25], ["O", "8i", 0.2487, 0.2487, 0.098], ["O", "8i", 0.2501, 0.2501, 0.8487]], "relaxed_in": "r²SCAN", "starting_structure": "an ordered model of a disordered alloy, made by putting other elements into a structure from the Materials Project or the Crystallography Open Database and relaxing it with the learned potential PET-OMat"}, "ground_state": {"method": "r²SCAN", "program": "dft", "energy_above_hull_meV_per_atom": 32, "magnetic_order": "none"}, "notes_on_the_results": {"notes": ["Relaxing moves the nearest atoms: 8 O by between 1.71 Å inwards and 0.34 Å outwards. One O atom moves into the empty site and leaves its own, so the defect is an antisite beside a vacancy of O. The distances that shorten by 0.4 Å or more, to under 3.6 Å, are 1 O–O from 3.58 to 1.22 Å, 2 O–Zr from 4.31 to 3.46 Å, 1 O–Zr from 5.48 to 3.52 Å, 2 O–Zr from 4.14 to 3.58 Å, 2 O–O from 3.25 to 2.42 Å, 1 O–O from 4.43 to 2.73 Å and 4 more, which may include new bonds.", "The crystal's gap in r²SCAN is 4.72 eV, and the vacancy leaves 2.0 empty states in it, about 2.2 eV above the valence band. Its filled levels lie up to about 0.2 eV above the valence band.", "Many real oxides, nitrides and halides trap a hole on one or two anions beside a cation's vacancy, and a functional without exact exchange tends to spread it. So such a vacancy's empty levels may lie much deeper in the gap, and nothing here shows that it is a shallow acceptor.", "A learned potential (PET-OMat) gave DFT its first guess. It also pushed the atoms around this vacancy to look for other minima, and found five low ones, of which DFT took the three lowest. One of those led DFT to the form that counts. Such a search can miss a still lower one. Six further starting structures for DFT had a new bond or two between the vacancy's anions. Those gave no clearly lower form. Also relaxed: the same site from a starting structure with bonded anions, 0.18 eV higher (its largest move is O's 1.25 Å and its shortest new contact is O–O at 1.20 Å); the same site from another pushed guess, 0.31 eV higher (its largest move is O's 2.00 Å and its shortest new contact is O–O at 1.21 Å); the same site from a starting structure with bonded anions, 0.55 eV higher (its largest move is O's 2.16 Å, its shortest new contact is O–O at 1.46 Å and its highest filled level lies about 0.3 eV above the valence band); the same site from another pushed guess, 0.67 eV higher; the same site from a starting structure with bonded anions, 0.95 eV higher; the same site from the undistorted crystal, 2.18 eV higher."]}, "run_times": {"this_property": ["The learned potential PET-OMat, relaxations of a supercell with a vacancy (95 atoms, 1 defect position): 93 s on 16 vCPUs (AMD EPYC).", "r²SCAN relaxation in a fixed cell, 17 runs (9 k-points): from 57 s (96 atoms, 6 steps) to 16 min (95 atoms, spin-polarised, 15 steps) on 16 vCPUs, summing to 59 min.", "r²SCAN single point, 19 runs (95 atoms, spin-polarised): from 34 s to 95 s (both of those: 9 k-points) on 16 vCPUs, summing to 21 min.", "r²SCAN single point, 2 runs (12 atoms): 7 s (72 k-points) and 9 s (128 k-points) on 4 vCPUs (AMD EPYC).", "r²SCAN single point, 7 runs (95 atoms, 9 k-points, spin-polarised): 2.4 to 7.7 min each on 16 vCPUs (AMD EPYC), summing to 28 min.", "Together these used 29 vCPU-hours.", "Its runs, timed or not, include those on the perfect crystal, but not any shared ones behind its element's energy."]}}